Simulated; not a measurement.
{"formula": "NaZr2(PO4)3", "space_group": "R-3c", "property": "lattice thermal conductivity", "of": {"temperature_K": 300}, "method": {"name": "the phonons' Boltzmann equation with three-phonon, four-phonon and isotope scattering, and wave-like tunnelling between branches, on forces from r²SCAN", "program": "The DFT code, and phono3py 4.13, with our own scripts for the force constants, the four-phonon rates and the isotopes' scattering", "known_error": "In our test of r²SCAN near 300 K on 44 crystals that are bonded in three dimensions, it lay typically 13% above single crystals' measured values and 50% above polycrystals', and one in ten was off by a factor of 2. Our first tests had four-phonon rates from the quartic constants alone. With this record's method, on r²SCAN's or r²SCAN+rVV10's forces from the DFT code, 68 crystals' conductivities near 300 K lay a median of 12% above their measured values, and missed them by a factor of 1.3 on average. Most of those have no molecular ion."}, "notes": ["The conductivity is a mean over directions, for the perfect lattice as it is at 0 K, whether or not that survives to this temperature.", "The force constants were fitted to the forces in 40 randomly displaced supercells, with Born charges found by perturbation theory with r²SCAN.", "The strongest bonds set the cubic forces' share, which says little of a loosely held atom.", "The carriers' medians are weighted by the heat that each mode carries, and that of the free path needn't be the product of the other two. These medians follow whichever modes still carry the heat, so more scattering can raise them.", "Branches are counted from the lowest at each wavevector.", "The phonons' mesh has 225 wavevectors, and a listed mode's share of the heat is that of all its equivalent wavevectors together. The modes nearest Γ also stand for the longer waves that the mesh misses, so their shares, and those of the lowest frequencies, depend on the mesh. The four-phonon rates are sampled at random, so the lifetime and share of a mode that is scattered mostly that way can be far off.", "Tunnelling between branches is in the conductivity, and is left out of the shares of the heat and of the medians.", "An element's sites are numbered in the order in which the structure lists them.", "Wavevectors q are in the reciprocal axes of the conventional cell.", "The remaining notes are on the crystal's structure and ground state.", "The gap in r²SCAN is typically 20 to 30% too narrow, by our tests."], "structure": {"cell": {"a": 8.857, "c": 22.667}, "sites": [["Na", "6b", 0, 0, 0], ["Zr", "12c", 0, 0, 0.1447], ["P", "18e", 0.2917, 0, 0.25], ["O", "36f", 0.0117, 0.1985, 0.1947], ["O", "36f", 0.0231, 0.1934, 0.9145]], "relaxed_in": "r²SCAN", "starting_structure": "a measured one from the Crystallography Open Database"}, "values": {"conductivity_W_per_m_K": 2.1, "conductivity_by_axis_W_per_m_K": {"a": 2.2, "b": 2.2, "c": 1.7}, "isotopically_pure_conductivity_W_per_m_K": 2.1, "conductivity_in_100_nm_grains_W_per_m_K": 1.8, "conductivity_by_axis_within_one_100_nm_grain_W_per_m_K": {"a": 1.9, "b": 1.9, "c": 1.5}, "frequency_below_which_heat_is_carried_in_100_nm_grains_cm-1": {"50%": 74, "90%": 253}, "percent_of_heat_by_the_lowest_three_branches_in_100_nm_grains": 48, "lattice_thermal_diffusivity_mm2_per_s": 1.1, "isochoric_heat_capacity_MJ_per_m3_K": 1.94, "heat_carriers": {"median_free_path_nm": 10, "median_speed_km_per_s": 3.1, "median_lifetime_ps": 3.1, "percent_of_heat_capacity_that_carries_half_the_heat": 0.66}, "frequency_below_which_heat_is_carried_cm-1": {"50%": 63, "90%": 234}, "percent_of_heat_by_frequency_cm-1": {"0 to 50": 41, "50 to 100": 23, "100 to 150": 19, "150 to 200": 5, "200 to 250": 4, "250 to 300": 1, "300 to 350": 2, "over 350": 5}, "percent_of_heat_by_branch": {"1": 20, "2": 26, "3": 11, "4": 3, "5": 1, "6": 1, "7 to 108": 38}, "modes_that_carry_the_most_heat": [{"branch": 2, "at": "q = (1/5, 0, 0)", "equivalent_wavevectors": 6, "frequency_cm-1": 35, "speed_km_per_s": 4.0, "lifetime_ps": 22, "percent_of_heat": 10.6}, {"branch": 2, "at": "q = (1/5, 0, 1/3)", "equivalent_wavevectors": 6, "frequency_cm-1": 42, "speed_km_per_s": 3.9, "lifetime_ps": 14, "percent_of_heat": 5.5}, {"branch": 3, "at": "q = (1/5, 0, 0)", "equivalent_wavevectors": 6, "frequency_cm-1": 63, "speed_km_per_s": 6.3, "lifetime_ps": 4.4, "percent_of_heat": 5.3}, {"branch": 1, "at": "q = (0, 1/5, 1/3)", "equivalent_wavevectors": 6, "frequency_cm-1": 36, "speed_km_per_s": 3.3, "lifetime_ps": 15, "percent_of_heat": 4.0}, {"branch": 1, "at": "q = (1/5, 0, 0)", "equivalent_wavevectors": 6, "frequency_cm-1": 34, "speed_km_per_s": 3.5, "lifetime_ps": 8.7, "percent_of_heat": 3.2}, {"branch": 2, "at": "q = (0, 1/5, 1/3)", "equivalent_wavevectors": 6, "frequency_cm-1": 36, "speed_km_per_s": 3.4, "lifetime_ps": 10, "percent_of_heat": 3.0}, {"branch": 1, "at": "q = (1/5, 0, 1/3)", "equivalent_wavevectors": 6, "frequency_cm-1": 39, "speed_km_per_s": 3.6, "lifetime_ps": 8.4, "percent_of_heat": 2.7}, {"branch": 1, "at": "q = (1/5, 0, 2/3)", "equivalent_wavevectors": 6, "frequency_cm-1": 47, "speed_km_per_s": 3.4, "lifetime_ps": 11, "percent_of_heat": 2.2}], "heat_capacity_weighted_anharmonic_linewidth_percent_of_frequency": 3.7, "cubic_forces_at_classical_thermal_displacements_percent_of_harmonic": 13, "four_phonon_percent_of_heat_carrying_phonons_scattering": 19, "tunnelling_percent_of_conductivity": 28}, "ground_state": {"method": "r²SCAN", "program": "dft", "energy_above_hull_meV_per_atom": 0, "magnetic_order": "none"}, "notes_on_the_results": {"notes": ["The isotopes' scattering is by Tamura's formula, with each atom's density of modes from our own sum over 9,259 wavevectors, in place of phono3py's widths.", "The four-phonon rates are our own sum of the golden rule. Beside the quartic constants, their amplitude has the cubic ones in second order, which cancel much of the quartic term where stiff bonds swing.", "Resonances, which the three-phonon rates already count, are subtracted from the four-phonon ones, and a rate that then falls below zero is set to zero.", "The mean conductivity may not be converged, since in the relaxation-time approximation it changes by 20% between a coarser mesh of phonons and this one.", "The conductivity along c may not be converged, since the mesh of phonons has no more wavevectors along c than the coarser one that checks it.", "The values along a and b are rough, since in the relaxation-time approximation they change by 29% between a coarser mesh of phonons and this one.", "The conductivity would be 19% higher without four-phonon scattering, and unchanged in the relaxation-time approximation.", "Our own correction for the longest sound waves, which phono3py's mesh samples poorly, gives 12% of the conductivity.", "The grains' walls are taken to scatter every phonon. The conductivity in grains includes 0.58 W/(m K) of tunnelling, which was calculated again with the walls' scattering added to the modes' widths. The values by axis within one grain include tunnelling.", "Tunnelling isn't calculated again for the mean values without four-phonon scattering and with one isotope of each element, but is held at 0.59 W/(m K).", "By the fitted force constants, the lowest optical mode at Γ is 74 cm⁻¹, with 81% of its kinetic energy on O (69% on O1 and 12% on O2) and 17% on Zr; and the lowest mode of the waves that double the cell, at q = (1/2, 0, 1/2), is 56 cm⁻¹, with 57% of its kinetic energy on O (30% on O1 and 27% on O2), 20% on Zr and 19% on P. A mode can be low because its atoms are heavy, so these shares needn't show which atom is held most loosely.", "A separate calculation of its harmonic spectrum, by frozen waves, found no imaginary mode at its own wavevectors."]}, "run_times": {"this_property": ["Drawing of randomly displaced supercells: 3 s on 4 vCPUs (AMD EPYC).", "r²SCAN single point, 44 runs: from 8 s (108 atoms, 2 k-points) to 48 s (144 atoms, 2×2×2 k-mesh) on 16 vCPUs, summing to 15 min.", "r²SCAN DFPT permittivity and Born charges with their ground state (36 atoms, 25 k-points, further k-points of its own for the field's response): 22 s on 16 vCPUs (AMD EPYC).", "phono3py and our own script, phonon Boltzmann transport with three-phonon scattering and randomly sampled four-phonon processes, after a fit of force constants to given forces (36 atoms, 225 three-phonon q-points): 18 min on 16 vCPUs (AMD EPYC).", "Together these used 9.1 vCPU-hours."]}}